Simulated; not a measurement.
{"formula": "Sr2Zn(BO3)2", "space_group": "C2/m", "property": "elastic stiffness", "method": {"name": "r²SCAN, from the stresses under strains of about 1% with the atoms relaxed, at 0 K", "program": "dft", "known_error": "In our tests of r²SCAN on semiconductors and insulators without moments, the bulk modulus was typically 6% from the measured one (167 crystals), and the shear modulus 4%, mostly too high (57)."}, "notes": ["The constants are the independent ones, in Voigt's notation, with x along a and y in the plane of a and b.", "The first three moduli are a polycrystal's, as Hill's means of Reuss's and Voigt's bounds, and they give the sound speeds and the Debye temperature. The hydrostatic bulk modulus is a single crystal's, in the limit of zero pressure. The minimum conductivity is Cahill's estimate of what vibrations alone would carry in the same solid fully disordered, at high temperature, and isn't the crystal's.", "An elastically stable crystal can still have unstable vibrations.", "The remaining notes are on the crystal's structure and ground state.", "The gap in r²SCAN is typically 20 to 30% too narrow, by our tests."], "structure": {"cell": {"a": 9.151, "b": 5.118, "c": 6.075, "beta": 117.88}, "sites": [["Sr", "4i", 0.2071, 0, 0.6866], ["Zn", "2a", 0, 0, 0], ["B", "4i", 0.4432, 0, 0.2366], ["O", "4i", 0.2772, 0, 0.1628], ["O", "8j", 0.0299, 0.2677, 0.2727]], "relaxed_in": "r²SCAN", "starting_structure": "a calculated one from the Open Quantum Materials Database"}, "values": {"bulk_modulus_GPa": 108, "shear_modulus_GPa": 48.6, "young_modulus_GPa": 127, "poisson_ratio": 0.3, "elastically_stable": true, "elastic_constants_GPa": {"C11": 184, "C12": 87.4, "C13": 50.1, "C22": 297, "C23": 58.1, "C33": 150, "C44": 23.8, "C55": 34.0, "C66": 72.7, "C15": -0.3, "C25": 0.2, "C35": 0.0, "C46": 10.0}, "density_g_per_cm3": 4.73, "hydrostatic_bulk_modulus_GPa": 102, "bulk_modulus_bounds_GPa": [102, 114], "shear_modulus_bounds_GPa": [42.1, 55.1], "universal_anisotropy_index": 1.7, "bulk_over_shear_modulus": 2.22, "young_moduli_along_x_y_z_GPa": [151, 247, 132], "linear_compressibilities_along_x_y_z_per_TPa": [3.41, 1.39, 4.98], "longitudinal_sound_speed_km_per_s": 6.04, "transverse_sound_speed_km_per_s": 3.21, "mean_sound_speed_km_per_s": 3.58, "debye_temperature_K": 474, "minimum_lattice_thermal_conductivity_W_per_m_K": 1.4}, "ground_state": {"method": "r²SCAN", "program": "dft", "energy_above_hull_meV_per_atom": 10, "magnetic_order": "none"}, "run_times": {"this_property": ["r²SCAN relaxation in a fixed cell for the elastic constants, 9 runs (11 atoms, 144 k-points): from 7 s (2 steps) to 16 s (5 steps) on 16 vCPUs (AMD EPYC), summing to 99 s."]}}